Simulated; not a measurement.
{"formula": "LiPuBr3", "space_group": "P2_1/m", "property": "relaxed structure and formation energy", "method": {"name": "r²SCAN+U (U = 1 eV on Pu)", "program": "dft", "known_error": "On 18 oxides and halides of Np and Pu in our tests, each left out of the fit of its elements' energies, it missed measured formation enthalpies by 0.04 eV per atom on average, but, partly against estimated enthalpies, it put some halides 0.05 to 0.27 too low."}, "notes": ["A learned potential took the relaxation's first steps, and DFT finished it. No distortion of lower symmetry was looked for, except any that an order of spins or orbitals brings, so the crystal may be unstable against one.", "The values with spin–orbit coupling rest on a further run, with no atom moved and the spins started along c. All the others leave it out.", "The hull is built from a list of measured and predicted phases of these elements, in the same method. Most of those were relaxed by a learned potential and then loosely by DFT, which in a few left the potential's cell as it was.", "The energies of the metals with a U, and of O₂, F₂ and Cl₂, each have a shift that is fitted to measured formation enthalpies.", "The density takes Pu's mass number as 244.", "A label such as Br1 counts that element's sites, in the structure's order.", "The formation energy is relative to bcc Li, Pu's fitted energy and solid Br₂.", "Our list of phases has no other structure of this formula, so none was compared.", "In our tests, r²SCAN+U put plutonium's dihalides, Pu₂Cl₅ and Pu₂Br₅ 40 to 110 meV per atom below mixtures of the metal and the trihalide. That is doubtful, since a study of the phase diagram of Pu and PuCl₃ found no lower chloride (Los Alamos report LADC-5728).", "The moments on plutonium are the spins alone, without the orbital moment, which opposes the spin and is usually as large or larger. The real moments on plutonium, and their order, may be quite different, or they may vanish. With five 5f electrons plutonium's real moment is about 1 μB at most, and with six it is zero, so a larger spin here doesn't mean a larger real moment.", "Plutonium has no stable isotope, so this crystal is radioactive.", "Its two gaps alone don't show whether spin–orbit coupling has inverted the bands.", "The formation energy isn't corrected for spin–orbit coupling.", "In our tests on NpO₂ and PuO₂, the gap in r²SCAN+U was 0.9 to 1.4 eV too narrow (against the measured gaps in McCleskey et al., J. Appl. Phys. 113, 013515, 2013).", "With spin–orbit coupling a gap in r²SCAN+U is usually too narrow, unless the bands are inverted, so it needn't be nearer the real one than the gap without.", "r²SCAN+U can choose the wrong magnetic order, or give one to a crystal that really has none."], "caution": "Some of these results are doubtful; see the notes after them.", "structure": {"cell": {"a": 6.976, "b": 4.48, "c": 10.412, "beta": 91.64}, "sites": [["Li", "2e", 0.1239, 0.25, 0.4101], ["Pu", "2e", 0.399, 0.25, 0.8256], ["Br", "2e", 0.0358, 0.25, 0.6507], ["Br", "2e", 0.4636, 0.25, 0.3424], ["Br", "2e", 0.748, 0.25, 0.006]], "relaxed_in": "r²SCAN+U (U = 1 eV on Pu)", "before_relaxation": {"source": "a calculated one from the Alexandria database", "space_group": "P2_1/m", "cell": {"a": 7.387, "b": 4.242, "c": 10.393, "beta": 95.4}, "sites": [["Li", "2e", 0.1022, 0.25, 0.4002], ["Pu", "2e", 0.4357, 0.25, 0.837], ["Br", "2e", 0.0832, 0.25, 0.65], ["Br", "2e", 0.4187, 0.25, 0.3269], ["Br", "2e", 0.7561, 0.25, 0.0268]]}}, "values": {"formation_energy_eV_per_atom": -1.805, "energy_above_hull_meV_per_atom": 16, "band_gap_eV": 0.52, "gap_is_direct": true, "least_direct_gap_eV": 0.52, "density_g_per_cm3": 5.01, "volume_Å3_per_atom": 32.52, "magnetic_order": "ferromagnetic", "kind_of_order_is_decided_in_this_method": false, "net_moment_μB_per_formula_unit": 6.0, "band_gap_with_spin_orbit_eV": 0.19, "dimensions_of_bonding": 3, "is_polar": false, "nearest_neighbours_Å": {"Li–Br": 2.49, "Pu–Br": 3.02}, "neighbours": {"Li": "4 Br (1 at 2.49, 2 at 2.57 and 1 at 2.60 Å) [LiBr₄ tetrahedron, angles 97 to 122°]", "Pu": "6 Br at 3.02 to 3.08 Å [PuBr₆ octahedron, angles 85 to 96°]", "Br1": "3 Li (2 at 2.57 and 1 at 2.60 Å) and 1 Pu at 3.08 Å", "Br2": "1 Li at 2.49 Å and 2 Pu at 3.02 Å", "Br3": "3 Pu (1 at 3.03 and 2 at 3.04 Å)"}, "shortest_distances_of_other_pairs_Å": {"Li–Li": 3.42}, "lowest_mixture_of_other_formulas": [{"formula": "PuBr2", "space_group": "P-3m1", "share_of_atoms": 0.6, "formation_energy_eV_per_atom": -1.874, "structure_is_from": "Alexandria"}, {"formula": "LiBr", "space_group": "P6_3mc", "share_of_atoms": 0.4, "formation_energy_eV_per_atom": -1.743, "structure_is_from": "the Materials Project"}], "energy_above_that_mixture_meV_per_atom": 16}, "notes_on_the_results": {"notes": ["Through its 4 Br, Li shares edges with 2 Li, and corners with 2 Li (Li–Br–Li 121°) and 5 Pu. Through its 6 Br, Pu shares edges with 4 Pu, and corners with 5 Li.", "The LiBr in the mixture lies 7 meV per atom below its usual form, which is in space group Fm-3m (COD 9008664).", "The magnetic order is undecided, since the lowest states are too close to rank with confidence.", "The gap depends on the order: in r²SCAN+U and on the same k-points, another state, with opposed spins and no net moment, has a gap that is 0.09 eV wider.", "Occupations of the f shells' natural orbitals, out of 1 for each spin, with U = 1 eV on Pu: Pu, majority 1.00 × 2, 0.99 × 2, 0.98, 0.97, 0.02 and minority 0.02, 0.01 × 3, 0.00 × 3. These 5f orbitals are found without spin–orbit coupling, which would mix them, so the real states are combinations of them.", "The electrons with a U may settle in several states, and this is the lowest that a search found in this cell.", "The band gap is direct, at Γ. Both edges of the gap belong to the majority spin."]}, "run_times": {"relaxation_and_ground_state": ["The learned potential PET-OMat, first guess at the structure, which DFT may not use (10 atoms): 9 s on 4 vCPUs (Intel Xeon).", "r²SCAN+U single point, 11 runs (10 atoms, spin-polarised): from 21 s (18 k-points, light settings) to 8.7 min (80 k-points, light settings) on 4 vCPUs (Intel Xeon), summing to 53 min.", "r²SCAN+U single point, 14 runs (spin-polarised): from 32 s (20 atoms, 30 k-points, light settings) to 24 min (40 atoms, 30 k-points) on 16 vCPUs, summing to 69 min.", "r²SCAN+U search for the lowest filling of the orbitals, 2 runs (10 atoms, spin-polarised, light settings): 59 s (8 k-points) and 2.4 min (12 k-points) on 4 vCPUs (Intel Xeon).", "r²SCAN+U relaxation, with its SCF unconverged, 2 runs (10 atoms, spin-polarised): 50 s (60 k-points) and 2.6 min (120 k-points, 2 steps) on 16 vCPUs (Intel Xeon).", "r²SCAN+U relaxation, 2 runs (10 atoms, spin-polarised): 3.7 min (60 k-points, 2 steps) and 23 min (120 k-points, 12 steps) on 16 vCPUs (Intel Xeon).", "r²SCAN+U single point with band energies, 2 runs (10 atoms, 120 k-points, spin-polarised): 31 s (bands at 5 k-points) and 56 s (bands at 126 k-points) on 16 vCPUs (Intel Xeon).", "r²SCAN+U single point with band energies (10 atoms, 36 k-points, bands at 12 k-points, spin-polarised): 57 s on 4 vCPUs (Intel Xeon).", "r²SCAN+U+SOC single point with band energies, 2 runs (10 atoms, 36 k-points): 4.3 min (bands at 12 k-points) and 7.9 min (with a search for the band edges over many further k-points) on 16 vCPUs (Intel Xeon).", "Together these used 34 vCPU-hours."]}}